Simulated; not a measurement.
{"formula": "Ca2SiO4", "space_group": "Pnma", "property": "point defect", "of": {"defect": "O vacancy", "site": ["O", "8d", 0.1623, 0.5555, 0.297]}, "method": {"name": "HSE06 supercell at one k-point, with the atoms relaxed from where r²SCAN left them after a search in PBEsol, and corrected for its size, with r²SCAN's changes of energy in a larger supercell of 280 atoms", "program": "VASP 6.6.1, with our DFT code for the band gap and the permittivities, and pydefect 0.10.1 for the correction", "known_error": "Seven anion vacancies' levels were 0.5 eV from measured ones on average; those tests had no larger supercell and no relaxation in the hybrid."}, "notes": ["Only the nearest neighbours are listed, so longer bonds may be left out. An element's sites are numbered in the order in which the structure lists them.", "The remaining notes are on the crystal's structure and ground state.", "The gap in r²SCAN is typically 20 to 30% too narrow, by our tests."], "caution": "Some of these results are doubtful; see the notes after them.", "values": {"host_band_gap_eV": 5.95, "stable_charges": [2, 0], "further_charges_may_be_stable": true, "transition_levels": [{"charges": "+2/0", "above_valence_band_eV": 3.35, "below_conduction_band_eV": 2.6}]}, "structure": {"cell": {"a": 11.206, "b": 6.748, "c": 5.075}, "sites": [["Ca", "4a", 0, 0, 0], ["Ca", "4c", 0.2193, 0.25, 0.4903], ["Si", "4c", 0.4036, 0.25, 0.9272], ["O", "4c", 0.0391, 0.25, 0.7028], ["O", "4c", 0.4073, 0.25, 0.2475], ["O", "8d", 0.1623, 0.5555, 0.297]], "relaxed_in": "r²SCAN", "starting_structure": "a measured one from the Crystallography Open Database"}, "ground_state": {"method": "r²SCAN", "program": "our DFT code", "energy_above_hull_meV_per_atom": 0, "magnetic_order": "none"}, "notes_on_the_results": {"notes": ["Charges from +2 to 0 were calculated, in a supercell of 112 atoms whose images lie 12.2 Å apart. There, at one mean-value k-point, away from Γ, VASP relaxed 16 defect structures with PBEsol, and then, with r²SCAN, the best at each charge that the defect held. A relaxation stops, often at its first step in the second functional, once it is predicted to gain under 4 meV more in the first or 8 meV in the second, and that gain is counted. One that runs out of steps may have up to 50 meV left. The size correction (after Kumagai and Oba) uses a static permittivity of 7.2 to 8.1 by axis. Each of three sites of O had its own search through the charges. The numbers here are for the site O3, on which the defect costs least in r²SCAN, to within 0.1 eV, in mid-gap.", "VASP then relaxed the perfect cell and three of the defect's structures in HSE06, on the same lattice. The perfect cell's atoms moved by up to 0.01 Å, which gained 0.02 eV, and the defect's structures were given the same moves beforehand. The valence-band top is the perfect cell's highest level, moved by r²SCAN's step from its k-point to the true top. The gap of 5.95 eV is HSE06's by our DFT code on r²SCAN's structure, plus the 0.02 eV by which relaxing widened it at the cell's k-point.", "With r²SCAN, VASP also relaxed the states that are stable or nearly so in a larger supercell, of 280 atoms whose images lie 16.6 Å apart, and corrected them likewise. That changed their energies by 0.00 eV at +2, −0.02 eV at +1 and 0.00 eV at 0. HSE06 wasn't run in that cell, and its energies at those charges are given the same changes.", "As the Fermi level rises through the gap, the defect's charge goes from +2 to 0. (+2/0) lies 3.35 eV above the valence-band top and 2.60 eV below the conduction-band bottom. It takes more than one electron at once, but there the charge +1 lies 0.08 eV higher, so near that a negative U isn't shown. No negative state was found to be stable in the gap.", "Counting from the valence-band top, the study from r²SCAN's energies, in HSE06's gap of 5.93 eV on r²SCAN's structure, has (+2/+1) at 3.23 eV; (+1/0) at 3.25 eV.", "At a charge of +2, one O atom nearby moves 1.0 Å towards the site, and then has 2 Si at 1.72 to 1.76 Å and 2 Ca at 2.45 Å. At a charge of 0, its nearest Si (at first 1.64 Å away) moves about 0.15 Å inwards.", "The defect's own relaxation in HSE06 gained 0.03 eV at +2, 0.02 eV at +1 and 0.01 eV at 0.", "The following capture's numbers are only for information, and aren't settled, since one of its two states isn't counted as stable. At a charge of 0 the defect can capture a hole from the valence-band top, which frees 3.27 eV. The atoms then move, by 2.2 amu^½ Å in mass-weighted distance, and give 1.40 eV to phonons, so the emission peaks at 1.87 eV. Of that relaxation, 0.39 eV is the correction for the cell's size, mostly for the ions' polarisation beyond it. The motion and its forces are only those within the cell. By the forces that set off that motion, the phonons' mean energy is 71 meV, and so the Huang–Rhys factor is 20. That makes the band 0.74 eV wide at half its height in the cold, and 0.79 eV at 300 K. The two states' parabolas cross 0.63 eV up, which is the classical barrier to capture without light. Any error in HSE06's gap passes into these energies. This capture is at the level (+1/0), 3.27 eV above the valence-band top and 2.68 eV below the conduction-band bottom. That isn't among the levels above, since the state at a charge of +1 misses being stable by 0.08 eV where it comes nearest. In that state, with one unpaired electron and 70% of the atoms' spin on one Si and two O, its nearest Si (at first 1.64 Å away) moves about 0.1 Å outwards.", "No run was made at a negative charge, since the search stops where PBEsol shows no level of the defect's own for more electrons, so such a state isn't ruled out.", "The levels on the other sites are only for information, and are from r²SCAN's energies in the first supercell, counted from HSE06's valence-band top. On O1 it costs 0.48 eV more in mid-gap, and has (+2/+1) at 2.20 eV; (+1/0) at 3.16 eV. On O2 it costs 0.59 eV more in mid-gap, and has (+2/+1) at 1.50 eV; (+1/0) at 2.76 eV. Another site is within 0.1 eV of the cheapest somewhere in the gap, and its donor level may differ from the reported site's by over 0.25 eV, so the real crystal may have both sites' levels.", "HSE06 often makes so wide a gap too narrow, by a few tenths of an eV or, in the widest, by over 2 eV, so levels may lie further from one edge or both than is given, and one just inside the true gap may be missed."]}, "run_times": {"this_property": ["Our DFT code, r²SCAN single point (28 atoms, 24 k-points): 14 s on 4 vCPUs (AMD EPYC).", "Our DFT code, HSE06 single point with band energies (28 atoms, 18 k-points, bands at 8 k-points): 2.5 min on 16 vCPUs (AMD EPYC).", "Our DFT code, r²SCAN single point with band energies (28 atoms, 64 k-points, bands at 4 k-points): 24 s on 4 vCPUs (AMD EPYC).", "Our DFT code, r²SCAN DFPT Γ-point phonons, permittivity and Born charges with their ground state (28 atoms, 24 k-points, further k-points of its own for the field's response): 63 s on 16 vCPUs (AMD EPYC).", "pydefect, finite-size charge corrections, 24 runs: 2 to 4 s each on 4 vCPUs, summing to 68 s.", "Its runs, timed or not, include those on the perfect crystal, and the semilocal search for the defect's structures."]}}